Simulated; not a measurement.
{"formula": "PbPuF6", "space_group": "R-3m", "property": "magnetic ground state among collinear orders", "method": {"name": "r²SCAN+U (U = 1 eV on Pu)", "program": "dft", "known_error": "Our tests don't give its error for the magnetic order of a compound of Np or Pu, and it can choose the wrong order, or give one to a crystal that really has none."}, "notes": ["The moments are spins alone, and a site's is that within a sphere whose radius is about 0.4 of its atom's shortest bond.", "The values with spin–orbit coupling rest on a further run, with no atom moved and the spins started along c. All the others leave it out. A small change in an actinide's spin doesn't show that the coupling matters little.", "The moments on plutonium are the spins alone, without the orbital moment, which opposes the spin and is usually as large or larger. The real moments on plutonium, and their order, may be quite different, or they may vanish."], "caution": "Some of these results are doubtful; see the notes after them.", "values": {"magnetic_order": "ferromagnetic", "kind_of_order_is_decided_in_this_method": false, "net_moment_μB_per_formula_unit": 4.0, "magnetisation_T": 0.24, "site_moments_μB": {"Pu": 3.52}, "with_spin_orbit": {"sizes_of_spin_moments_μB": {"Pu": 3.35}, "net_spin_moment_μB_per_formula_unit": 3.84}, "without_it_on_the_same_k_points": {"sizes_of_spin_moments_μB": {"Pu": 3.52}, "net_spin_moment_μB_per_formula_unit": 4.0}, "list_of_orders": [{"order": "spins opposed in none of the Pu–Pu pairs at 6.39 Å and all at 6.65 Å", "energy_meV_per_magnetic_atom": -0.1}, {"order": "parallel spins", "energy_meV_per_magnetic_atom": 0}, {"order": "spins opposed in 2/3 of the Pu–Pu pairs at 6.39 Å and 2/3 at 6.65 Å", "energy_meV_per_magnetic_atom": 0.1}, {"order": "spins opposed in 2/3 of the Pu–Pu pairs at 6.39 Å and 1/3 at 6.65 Å", "energy_meV_per_magnetic_atom": 0.1}]}, "structure": {"cell": {"a": 6.393, "c": 16.591}, "sites": [["Pb", "3a", 0, 0, 0], ["Pu", "3b", 0, 0, 0.5], ["F", "18h", 0.1556, 0.8444, 0.579]], "relaxed_in": "r²SCAN+U (U = 1 eV on Pu)", "starting_structure": "a calculated one from the Open Quantum Materials Database"}, "ground_state": {"method": "r²SCAN+U", "program": "dft", "energy_above_hull_meV_per_atom": 79}, "notes_on_the_results": {"notes": ["By their coarse meshes of k-points, the list's energies can be several meV off.", "The lowest orders that were compared lie within 1 meV per magnetic atom of each other, so in this method the crystal would order only below about 10 K, if at all, unless other pairs of spins couple more strongly.", "The crystal's relaxation began in space group Fm-3m with 8 atoms in the primitive cell, and didn't keep that symmetry.", "The magnetic order is undecided, since the lowest states are too close to rank with confidence. One of them has opposed spins and no net moment, and the values are for another.", "No state is clearly lower than this one, of those found from four collinear starts. The list's distances and energies, per Pu, are from rougher runs with fewer k-points, on the structure relaxed from parallel spins. With the full k-points, and relaxed only where that promised a gain, the best other state lies 0.1 meV per Pu lower. That is so slight that parallel spins are shown by convention. The gap depends on the order: in r²SCAN+U and on the same k-points, another state, with opposed spins and no net moment, has a gap that is 0.20 eV wider.", "The electrons with a U may settle in several states, and this is the lowest that a search found in this cell. The orbitals with a U have less symmetry than the starting structure, and the atoms were free to follow. An order of f orbitals can distort a crystal far more here than it really does."]}}